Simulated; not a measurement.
{"formula": "Nb4B3C2", "space_group": "Cmcm", "property": "shifts of the vibrations at Γ with pressure", "method": {"name": "harmonic modes at Γ, from force constants by perturbation theory in r²SCAN, in cells with 2% less and more volume, with the shape and atoms relaxed", "program": "The DFT code, with our own scripts for the modes and their slopes", "known_error": "In our only test on a metal, Sb, the slope was nearly twice the measured one, while in 14 insulators without moments, half of 62 measured slopes, all under 10 cm⁻¹ per GPa, were met within 0.4."}, "notes": ["A Grüneisen parameter is −d ln ν/d ln V, and a slope is that times the frequency over the bulk modulus, both at zero pressure and 0 K.", "In our tests, two codes' Grüneisen parameters differed by up to 0.15 for lines above 170 cm⁻¹, and mostly by up to 0.4 for those from 90 to 150, and none under 90 was compared. For a line near 90 cm⁻¹ that pressure softens fast, they were −5.9 and −4.4.", "In our tests on 20 non-magnetic metals in r²SCAN, 1.5 times the k-points along each axis changed the highest line's Grüneisen parameter by 3% or less in 18, and by 10 and 14% in the other two.", "The k-points can move a metal's low modes far: in our tests a denser mesh raised one by half in one metal, and made a large imaginary one real in another."], "caution": "Some of these results are doubtful; see the notes after them.", "structure": {"cell": {"a": 3.24, "b": 37.634, "c": 3.141}, "sites": [["Nb", "4c", 0, 0.0358, 0.25], ["Nb", "4c", 0, 0.6618, 0.25], ["Nb", "4c", 0, 0.7807, 0.25], ["Nb", "4c", 0, 0.8946, 0.25], ["B", "4c", 0, 0.4398, 0.25], ["B", "4c", 0, 0.4882, 0.25], ["B", "4c", 0, 0.5856, 0.25], ["C", "4c", 0, 0.7201, 0.25], ["C", "4c", 0, 0.8382, 0.25]], "relaxed_in": "r²SCAN", "starting_structure": "a measured one from the Crystallography Open Database"}, "values": {"highest_mode_slope_cm-1_per_GPa": 4.0, "highest_mode_gruneisen_parameter": 1.52, "least_gruneisen_parameter_of_modes_from_50_cm-1": 0.9, "modes": [{"frequency_cm-1": 80, "symmetry": "B1u", "allowed_in": "infrared", "gruneisen_parameter": 1.0, "slope_cm-1_per_GPa": 0.3, "kinetic_energy_and_motion": "Nb 86%"}, {"frequency_cm-1": 83, "symmetry": "B3u", "allowed_in": "infrared", "gruneisen_parameter": 1.0, "slope_cm-1_per_GPa": 0.3, "kinetic_energy_and_motion": "Nb 87%"}, {"frequency_cm-1": 95, "symmetry": "B3g", "allowed_in": "Raman", "gruneisen_parameter": 0.9, "slope_cm-1_per_GPa": 0.3, "kinetic_energy_and_motion": "Nb 90%"}, {"frequency_cm-1": 98, "symmetry": "B1g", "allowed_in": "Raman", "gruneisen_parameter": 1.1, "slope_cm-1_per_GPa": 0.3, "kinetic_energy_and_motion": "Nb 90%"}, {"frequency_cm-1": 130, "symmetry": "B2u", "allowed_in": "infrared", "gruneisen_parameter": 2.4, "slope_cm-1_per_GPa": 1.1, "kinetic_energy_and_motion": "Nb 89%"}, {"frequency_cm-1": 143, "symmetry": "Ag", "allowed_in": "Raman", "gruneisen_parameter": 2.2, "slope_cm-1_per_GPa": 1.1, "kinetic_energy_and_motion": "Nb 96%"}, {"frequency_cm-1": 158, "symmetry": "B1g", "allowed_in": "Raman", "gruneisen_parameter": 1.3, "slope_cm-1_per_GPa": 0.7, "kinetic_energy_and_motion": "Nb 90%"}, {"frequency_cm-1": 159, "symmetry": "B3g", "allowed_in": "Raman", "gruneisen_parameter": 1.2, "slope_cm-1_per_GPa": 0.6, "kinetic_energy_and_motion": "Nb 91%"}, {"frequency_cm-1": 166, "symmetry": "B1u", "allowed_in": "infrared", "gruneisen_parameter": 0.9, "slope_cm-1_per_GPa": 0.5, "kinetic_energy_and_motion": "Nb 94%"}, {"frequency_cm-1": 174, "symmetry": "B3u", "allowed_in": "infrared", "gruneisen_parameter": 0.97, "slope_cm-1_per_GPa": 0.6, "kinetic_energy_and_motion": "Nb 94%"}, {"frequency_cm-1": 205, "symmetry": "B3g", "allowed_in": "Raman", "gruneisen_parameter": 1.27, "slope_cm-1_per_GPa": 0.9, "kinetic_energy_and_motion": "Nb 97%"}, {"frequency_cm-1": 207, "symmetry": "B1g", "allowed_in": "Raman", "gruneisen_parameter": 1.31, "slope_cm-1_per_GPa": 0.9, "kinetic_energy_and_motion": "Nb 97%"}, {"frequency_cm-1": 209, "symmetry": "B1u", "allowed_in": "infrared", "gruneisen_parameter": 1.31, "slope_cm-1_per_GPa": 0.9, "kinetic_energy_and_motion": "Nb 97%"}, {"frequency_cm-1": 212, "symmetry": "Ag", "allowed_in": "Raman", "gruneisen_parameter": 1.98, "slope_cm-1_per_GPa": 1.4, "kinetic_energy_and_motion": "Nb 93%"}, {"frequency_cm-1": 215, "symmetry": "B2u", "allowed_in": "infrared", "gruneisen_parameter": 1.31, "slope_cm-1_per_GPa": 1.0, "kinetic_energy_and_motion": "Nb 97%"}, {"frequency_cm-1": 217, "symmetry": "B3u", "allowed_in": "infrared", "gruneisen_parameter": 1.45, "slope_cm-1_per_GPa": 1.1, "kinetic_energy_and_motion": "Nb 96%"}, {"frequency_cm-1": 218, "symmetry": "B3g", "allowed_in": "Raman", "gruneisen_parameter": 1.53, "slope_cm-1_per_GPa": 1.1, "kinetic_energy_and_motion": "Nb 98%"}, {"frequency_cm-1": 227, "symmetry": "B1g", "allowed_in": "Raman", "gruneisen_parameter": 1.82, "slope_cm-1_per_GPa": 1.4, "kinetic_energy_and_motion": "Nb 99%"}, {"frequency_cm-1": 241, "symmetry": "Ag", "allowed_in": "Raman", "gruneisen_parameter": 1.68, "slope_cm-1_per_GPa": 1.4, "kinetic_energy_and_motion": "Nb 99%"}, {"frequency_cm-1": 269, "symmetry": "B2u", "allowed_in": "infrared", "gruneisen_parameter": 1.7, "slope_cm-1_per_GPa": 1.6, "kinetic_energy_and_motion": "Nb 97%"}, {"frequency_cm-1": 281, "symmetry": "Ag", "allowed_in": "Raman", "gruneisen_parameter": 1.77, "slope_cm-1_per_GPa": 1.7, "kinetic_energy_and_motion": "Nb 98%"}, {"frequency_cm-1": 444, "symmetry": "B2u", "allowed_in": "infrared", "gruneisen_parameter": 1.58, "slope_cm-1_per_GPa": 2.4, "kinetic_energy_and_motion": "B 84%, Nb 16%"}, {"frequency_cm-1": 460, "symmetry": "B1u", "allowed_in": "infrared", "gruneisen_parameter": 1.69, "slope_cm-1_per_GPa": 2.6, "kinetic_energy_and_motion": "B 84%, Nb 16%"}, {"frequency_cm-1": 473, "symmetry": "Ag", "allowed_in": "Raman", "gruneisen_parameter": 1.4, "slope_cm-1_per_GPa": 2.3, "kinetic_energy_and_motion": "B 93%"}, {"frequency_cm-1": 488, "symmetry": "B3g", "allowed_in": "Raman", "gruneisen_parameter": 1.54, "slope_cm-1_per_GPa": 2.6, "kinetic_energy_and_motion": "B 89%"}, {"frequency_cm-1": 498, "symmetry": "B3u", "allowed_in": "infrared", "gruneisen_parameter": 2.21, "slope_cm-1_per_GPa": 3.8, "kinetic_energy_and_motion": "C 90%"}, {"frequency_cm-1": 511, "symmetry": "B1u", "allowed_in": "infrared", "gruneisen_parameter": 1.92, "slope_cm-1_per_GPa": 3.3, "kinetic_energy_and_motion": "C 86%"}, {"frequency_cm-1": 518, "symmetry": "B1u", "allowed_in": "infrared", "gruneisen_parameter": 1.31, "slope_cm-1_per_GPa": 2.3, "kinetic_energy_and_motion": "B 86%"}, {"frequency_cm-1": 522, "symmetry": "B3u", "allowed_in": "infrared", "gruneisen_parameter": 1.82, "slope_cm-1_per_GPa": 3.2, "kinetic_energy_and_motion": "B 77%"}, {"frequency_cm-1": 522, "symmetry": "B3g", "allowed_in": "Raman", "gruneisen_parameter": 1.89, "slope_cm-1_per_GPa": 3.4, "kinetic_energy_and_motion": "C 95%"}, {"frequency_cm-1": 523, "symmetry": "B1g", "allowed_in": "Raman", "gruneisen_parameter": 1.99, "slope_cm-1_per_GPa": 3.5, "kinetic_energy_and_motion": "C 95%"}, {"frequency_cm-1": 533, "symmetry": "B1g", "allowed_in": "Raman", "gruneisen_parameter": 1.52, "slope_cm-1_per_GPa": 2.8, "kinetic_energy_and_motion": "B 79%, C 18%"}, {"frequency_cm-1": 539, "symmetry": "B3u", "allowed_in": "infrared", "gruneisen_parameter": 1.75, "slope_cm-1_per_GPa": 3.2, "kinetic_energy_and_motion": "C 54%, B 40%"}, {"frequency_cm-1": 544, "symmetry": "B1g", "allowed_in": "Raman", "gruneisen_parameter": 1.66, "slope_cm-1_per_GPa": 3.1, "kinetic_energy_and_motion": "C 48%, B 47%"}, {"frequency_cm-1": 545, "symmetry": "B1u", "allowed_in": "infrared", "gruneisen_parameter": 1.63, "slope_cm-1_per_GPa": 3.0, "kinetic_energy_and_motion": "C 87%"}, {"frequency_cm-1": 547, "symmetry": "B3u", "allowed_in": "infrared", "gruneisen_parameter": 1.7, "slope_cm-1_per_GPa": 3.2, "kinetic_energy_and_motion": "B 68%, C 27%"}, {"frequency_cm-1": 551, "symmetry": "B3g", "allowed_in": "Raman", "gruneisen_parameter": 1.63, "slope_cm-1_per_GPa": 3.1, "kinetic_energy_and_motion": "C 91%"}, {"frequency_cm-1": 555, "symmetry": "B1g", "allowed_in": "Raman", "gruneisen_parameter": 1.67, "slope_cm-1_per_GPa": 3.1, "kinetic_energy_and_motion": "B 69%, C 24%"}, {"frequency_cm-1": 564, "symmetry": "B2u", "allowed_in": "infrared", "gruneisen_parameter": 1.27, "slope_cm-1_per_GPa": 2.4, "kinetic_energy_and_motion": "B 97%"}, {"frequency_cm-1": 587, "symmetry": "B3u", "allowed_in": "infrared", "gruneisen_parameter": 1.41, "slope_cm-1_per_GPa": 2.8, "kinetic_energy_and_motion": "B 95%"}, {"frequency_cm-1": 597, "symmetry": "B1g", "allowed_in": "Raman", "gruneisen_parameter": 1.39, "slope_cm-1_per_GPa": 2.8, "kinetic_energy_and_motion": "B 94%"}, {"frequency_cm-1": 598, "symmetry": "B2u", "allowed_in": "infrared", "gruneisen_parameter": 1.53, "slope_cm-1_per_GPa": 3.1, "kinetic_energy_and_motion": "C 92%"}, {"frequency_cm-1": 630, "symmetry": "Ag", "allowed_in": "Raman", "gruneisen_parameter": 1.4, "slope_cm-1_per_GPa": 3.0, "kinetic_energy_and_motion": "C 86%"}, {"frequency_cm-1": 647, "symmetry": "B2u", "allowed_in": "infrared", "gruneisen_parameter": 1.63, "slope_cm-1_per_GPa": 3.6, "kinetic_energy_and_motion": "C 96%"}, {"frequency_cm-1": 650, "symmetry": "Ag", "allowed_in": "Raman", "gruneisen_parameter": 1.29, "slope_cm-1_per_GPa": 2.9, "kinetic_energy_and_motion": "B 81%, C 18%"}, {"frequency_cm-1": 664, "symmetry": "Ag", "allowed_in": "Raman", "gruneisen_parameter": 1.52, "slope_cm-1_per_GPa": 3.4, "kinetic_energy_and_motion": "C 90%"}, {"frequency_cm-1": 710, "symmetry": "B1u", "allowed_in": "infrared", "gruneisen_parameter": 1.47, "slope_cm-1_per_GPa": 3.5, "kinetic_energy_and_motion": "B 99%; stretches B–B"}, {"frequency_cm-1": 711, "symmetry": "B3g", "allowed_in": "Raman", "gruneisen_parameter": 1.52, "slope_cm-1_per_GPa": 3.7, "kinetic_energy_and_motion": "B 98%; stretches B–B"}, {"frequency_cm-1": 739, "symmetry": "B2u", "allowed_in": "infrared", "gruneisen_parameter": 1.66, "slope_cm-1_per_GPa": 4.2, "kinetic_energy_and_motion": "B 99%; stretches B–B"}, {"frequency_cm-1": 773, "symmetry": "B3g", "allowed_in": "Raman", "gruneisen_parameter": 1.58, "slope_cm-1_per_GPa": 4.2, "kinetic_energy_and_motion": "B 100%; stretches B–B"}, {"frequency_cm-1": 778, "symmetry": "Ag", "allowed_in": "Raman", "gruneisen_parameter": 1.52, "slope_cm-1_per_GPa": 4.0, "kinetic_energy_and_motion": "B 100%; stretches B–B"}], "bulk_modulus_GPa": 293, "percent_change_of_axes_for_1_percent_of_volume": {"a": 0.34, "b": 0.34, "c": 0.32}}, "ground_state": {"method": "r²SCAN", "program": "dft", "energy_above_hull_meV_per_atom": 0, "magnetic_order": "none"}, "notes_on_the_results": {"notes": ["If it's really a metal, free electrons largely hide the infrared lines.", "A separate calculation of its harmonic spectrum, by frozen waves, found no imaginary mode at its own wavevectors."]}, "run_times": {"this_property": ["r²SCAN relaxation in a fixed cell, 6 runs (18 atoms, 480 k-points): from 30 s (2 steps) to 81 s (4 steps) on 16 vCPUs (Intel Xeon), summing to 4.3 min.", "r²SCAN DFPT Γ-point phonons with their ground state, 3 runs (18 atoms, 480 k-points): 47 to 67 min each on 16 vCPUs (Intel Xeon), summing to 2.9 h.", "Together these used 48 vCPU-hours."]}}